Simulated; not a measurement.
{"formula": "RbFe3P3O8F6", "space_group": "C2/c", "property": "effective masses", "method": {"name": "r²SCAN+U without spin–orbit coupling or phonons, as the bare bands' conductivity masses, averaged over each edge's carriers at 300 K", "program": "The DFT code and BoltzTraP2 26.3.1"}, "notes": ["A carrier's mass is the harmonic mean over directions.", "The distance to the next band is the least at one k-point, among the states within 0.1 eV of the edge.", "The moments are held in their order, which a real crystal may have lost at 300 K. Another order, even of nearly the same energy, can halve or double a heavy mass.", "Values are capped at 50 mₑ. A heavier mass is only rough, and the interpolation's noise can make it far too light.", "These masses can depend strongly on the U, and with the same U two codes differed by a quarter in one of our tests. Real carriers in such a crystal may hop as small polarons, which are left out.", "Coordinates of k are in the reciprocal axes of the conventional cell.", "The remaining notes are on the crystal's structure and ground state.", "In our tests on oxides, the gap in r²SCAN with a U missed measured ones by 0.5 eV on average, and was about as often too wide as too narrow.", "r²SCAN+U can choose the wrong magnetic order, or give one to a crystal that really has none."], "caution": "Some of these results are doubtful; see the notes after them.", "structure": {"cell": {"a": 19.874, "b": 7.58, "c": 7.816, "beta": 102.13}, "sites": [["Rb", "4e", 0, 0.1621, 0.25], ["Fe", "4c", 0.25, 0.25, 0], ["Fe", "8f", 0.1634, 0.476, 0.3053], ["P", "4e", 0, 0.6254, 0.25], ["P", "8f", 0.1704, 0.1494, 0.582], ["O", "8f", 0.0568, 0.4727, 0.6982], ["O", "8f", 0.1436, 0.2476, 0.4138], ["O", "8f", 0.1874, 0.2673, 0.7421], ["O", "8f", 0.2258, 0.0151, 0.5777], ["F", "8f", 0.0293, 0.2372, 0.8959], ["F", "8f", 0.105, 0.039, 0.6063], ["F", "8f", 0.1693, 0.38, 0.0587]], "relaxed_in": "r²SCAN+U (U = 2.5 eV on Fe)", "starting_structure": "a calculated one from the Materials Project"}, "values": {"electron_mass_mₑ": "over 50", "electron_masses_by_direction_mₑ": {"along b": "over 50", "at 2° from the normal to the ab plane": "over 50", "at 2° from a": "over 50"}, "electron_density_of_states_mass_mₑ": 13, "effective_density_of_conduction_states_at_300_K_per_cm3": 1.2e+21, "conduction_bottom_at": "Γ", "distance_to_the_next_conduction_band_of_its_spin_eV": 0.05, "hole_mass_mₑ": "over 50", "hole_masses_by_direction_mₑ": {"along b": "over 50", "at 4° from the normal to the ab plane": "over 50", "at 4° from a": "over 50"}, "hole_density_of_states_mass_mₑ": 17, "effective_density_of_valence_states_at_300_K_per_cm3": 1.7e+21, "valence_top_at": "zone-boundary point k = (1, 0, 0)", "distance_to_the_next_valence_band_of_its_spin_eV": 0.18}, "ground_state": {"method": "r²SCAN+U", "program": "dft", "energy_above_hull_meV_per_atom": 1, "magnetic_order": "antiferromagnetic"}, "notes_on_the_results": {"notes": ["Electrons, whose edge lies at Γ: 100 mₑ along b, 150 at 2° from the normal to the ab plane and 170 at 2° from a, with a harmonic mean of 140. Their density-of-states mass, with all bands and valleys, is 13.2 mₑ. At the edge's own wavevector, the next band of its spin lies 0.06 eV higher. Among the states within 0.1 eV of the edge, that vertical distance falls to about 0.05 eV.", "The valence band comes within 0.02 eV of its top at Γ too.", "Holes, whose edge lies at the zone-boundary point k = (1, 0, 0): 58 mₑ along b, 150 at 4° from the normal to the ab plane and 710 at 4° from a, with a harmonic mean of 120. Their band comes within 0.02 eV of that edge at Γ, where the gap counts as direct. Their density-of-states mass, with all bands and valleys, is 16.8 mₑ. At the edge's own wavevector, the next band of its spin lies 0.23 eV lower. Among the states within 0.1 eV of the edge, that vertical distance falls to about 0.18 eV."], "on_the_method": {"known_error": "We have no test on magnets or on bands as narrow as its electrons' and holes', whose masses depend strongly on the functional and the U, and whose real carriers often hop as small polarons."}}, "run_times": {"this_property": ["r²SCAN+U single point with band energies, 5 runs (42 atoms, 75 k-points, spin-polarised): from 76 s (bands at 61 k-points) to 3.7 min (bands at 320 k-points) on 16 vCPUs (AMD EPYC), summing to 11 min.", "BoltzTraP2, band interpolation and Boltzmann transport (42 atoms, 20 bands, 357 irreducible k-points): 9 s on 4 vCPUs (AMD EPYC).", "Together these used 2.8 vCPU-hours."]}}